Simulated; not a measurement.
{"formula": "TlInGa2Br8", "space_group": "I-4m2", "property": "spin–orbit splittings at the band edges", "method": {"name": "r²SCAN with spin–orbit coupling", "program": "dft", "known_error": "In our tests on 11 semiconductors with no atom heavier than tellurium, r²SCAN's split-off energies were typically 5% under the measured ones (in Carrier and Wei, arXiv:cond-mat/0403409), while its gaps are usually too narrow, and its spin splittings have had only one test against measurement (Sakano et al., arXiv:1205.3005)."}, "notes": ["The bands, and so the gap, were made self-consistent with spin–orbit coupling, with no atom moved.", "Coordinates of k are in the reciprocal axes of the conventional cell.", "The remaining notes are on the crystal's structure and ground state.", "Without spin–orbit coupling, the gap in r²SCAN+rVV10 of a halide of Tl or Pb is typically about 10% too narrow.", "With spin–orbit coupling a gap in r²SCAN+rVV10 is usually too narrow, so it needn't be nearer the real one than the gap without."], "values": {"r²SCAN_gap_without_the_coupling_eV": 2.86, "r²SCAN_gap_with_the_coupling_eV": 2.68, "valence_top_at": "zone-boundary point k = (0.5, 0.5, 0)", "conduction_bottom_at": "zone-boundary point k = (0.5, 0.5, 0.5)", "valence_spin_splitting_meV": 0, "valence_spin_splitting_coefficient_α_eV_Å": 0.08, "conduction_spin_splitting_meV": 100}, "structure": {"cell": {"a": 10.2, "c": 8.393}, "sites": [["Tl", "2a", 0, 0, 0], ["In", "2c", 0, 0.5, 0.25], ["Ga", "2b", 0, 0, 0.5], ["Ga", "2d", 0, 0.5, 0.75], ["Br", "8i", 0.1853, 0, 0.6647], ["Br", "8i", 0.3163, 0, 0.0837]], "relaxed_in": "r²SCAN+rVV10", "starting_structure": "a calculated one from the Alexandria database"}, "ground_state": {"method": "r²SCAN+rVV10", "program": "dft", "energy_above_hull_meV_per_atom": 41, "magnetic_order": "none"}, "notes_on_the_results": {"notes": ["Without the coupling, neither edge is a threefold level that lies clear of the other bands, so no split-off energy is given.", "Spins at the valence edge: the band's two branches lie within 1 meV of each other. Near the zone-boundary point k = (0.5, 0.5, 0) they part by 2αk, with a linear coefficient α of 0.08 eV Å along [1 −1 0], under 0.05 along [1 1 0], and next to nothing at right angles to both. The spins point towards the point or away from it, in a radial pattern. Their component along any one axis makes up at most 89% of their squared length, with each direction of k weighted by its splitting squared. The points that are equivalent to it, or nearly, have other axes, and over them all the share is 49%. Rashba's pattern makes up 0% of the spins' squared length, with the same weights.", "Spins at the conduction edge: the band's two branches lie 101 meV apart, with their spins along [0 0 1]. The edge is a valley away from the k-points at which time reversal makes them meet, so it has no linear coefficient."]}, "run_times": {"this_property": ["r²SCAN single point, 2 runs (12 atoms): 13 s (3×3×3 k-mesh) and 23 s (5×5×5 k-mesh) on 4 vCPUs (Intel Xeon).", "r²SCAN single point with band energies, 3 runs (12 atoms, 3×3×3 k-mesh): from 25 s (bands at 26 k-points) to 32 s (bands at 38 k-points) on 4 vCPUs (Intel Xeon), summing to 84 s.", "r²SCAN+SOC single point with band energies (12 atoms, 3×3×3 k-mesh, with a search for the band edges over many further k-points): 67 s on 16 vCPUs (Intel Xeon).", "Together these used 26 vCPU-minutes."]}}